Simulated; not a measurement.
{"formula": "Sr3SnBr8", "space_group": "C222", "property": "refractive index and optical absorption", "method": {"name": "r²SCAN+rVV10 by independent particles, moved to HSE06's gap, without excitons, local fields, phonons or spin–orbit coupling", "program": "dft", "known_error": "In our tests on 54 crystals with direct gaps over 1.2 eV, it missed the refractive index measured below the gap by 3% on average, while Abbe numbers were about a quarter too high, and absorption near the edge was often only half the measured."}, "notes": ["The onsets rest on HSE06's gap, which is too narrow in such halides, and leave out excitons, which lower a real edge and so take back part of that error. In our tests on five, that gap lay from 1.5 eV under the measured edge of absorption to 0.3 above it.", "Coordinates of k are in the reciprocal axes of the conventional cell.", "The remaining notes are on the crystal's structure and ground state.", "The gap of a halide in r²SCAN+rVV10 is typically 25 to 35% too narrow, by our tests.", "With spin–orbit coupling a gap in r²SCAN+rVV10 is usually too narrow, so it needn't be nearer the real one than the gap without."], "caution": "Some of these results are doubtful; see the notes after them.", "structure": {"cell": {"a": 8.271, "b": 12.921, "c": 8.783}, "sites": [["Sr", "2a", 0, 0, 0], ["Sr", "4k", 0.25, 0.25, 0.7484], ["Sn", "2d", 0, 0, 0.5], ["Br", "4g", 0, 0.2345, 0], ["Br", "4h", 0, 0.2307, 0.5], ["Br", "8l", 0.2495, 0.0142, 0.7461]], "relaxed_in": "r²SCAN+rVV10", "starting_structure": "a calculated one from the Alexandria database"}, "values": {"refractive_index_at_long_wavelengths": 1.82, "electronic_permittivity": 3.3, "refractive_index_at_589_nm": 1.87, "refractive_index_at_589_nm_by_polarisation": {"along a": 1.85, "along b": 1.87, "along c": 1.89}, "birefringence_at_long_wavelengths": 0.031, "birefringence_at_589_nm": 0.035, "abbe_number": 20, "onset_of_direct_absorption_at_1_per_μm_eV": 4.39, "onset_above_band_gap_eV": 0.17, "onset_of_direct_absorption_at_10_per_μm_eV": 4.41, "direct_absorption_at_589_nm_per_μm": 0, "efficiency_of_an_ideal_solar_cell_0.5_μm_thick_by_direct_absorption_percent": 0.0}, "ground_state": {"method": "r²SCAN+rVV10", "program": "dft", "energy_above_hull_meV_per_atom": 80, "magnetic_order": "none"}, "notes_on_the_results": {"notes": ["Every transition is moved up by 0.50 eV, which makes the least direct gap 4.39 eV, as in HSE06. The band gap in HSE06 is 4.21 eV, and without phonons nothing is absorbed between the two.", "The transition across r²SCAN+rVV10's least direct gap, at the zone-boundary point k = (0, 0, 0.5), is allowed: its Kane energy 2|p|²/m is 1.95 eV, as a mean over polarisations (0.00 along a, 0.00 along b and 5.9 along c).", "The polarisations' onsets lie close together: their spread, from where one reaches 1 per μm to where all do, is 0.02 eV.", "Up to 11 eV, the mean ε₂, smoothed by 0.1 eV, has peaks of 4.9 at 4.8 eV, 5.6 at 6.4 eV and 3.8 at 9.2 eV.", "Spin–orbit coupling, which is left out, narrows the least direct gap by 0.12 eV, and may move the onsets by as much."]}, "run_times": {"this_property": ["HSE06 single point with band energies (12 atoms, 3×3×3 k-mesh, bands at 8 k-points): 19 s on 16 vCPUs (Intel Xeon).", "r²SCAN+rVV10 single point with independent-particle optics (12 atoms, 48 k-points, 144 bands, k·p interpolation between the k-points): 2.5 min on 4 vCPUs (Intel Xeon).", "r²SCAN+rVV10 single point with independent-particle optics (12 atoms, 48 k-points, 1 k-point for the optics, 52 empty bands): 63 s on 4 vCPUs (Intel Xeon).", "Together these used 19 vCPU-minutes."]}}